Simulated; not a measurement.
{"formula": "GeB2S4", "space_group": "Cccm", "property": "electric field gradients and quadrupole couplings", "method": {"name": "r²SCAN", "program": "dft", "known_error": "In our tests on 74 crystals, 83 quadrupole couplings of various elements lay typically 10% from the measured ones, and within 25% four times in five, though small ones can be far off."}, "notes": ["The gradients are for atoms at rest. Vzz is the tensor's principal value of largest size. A coupling is the size of eQVzz/h, for the isotope's tabulated quadrupole moment Q (Stone, IAEA, INDC(NDS)-0833, 2021). A site's number counts its element's sites in the structure's order.", "The remaining notes are on the crystal's structure and ground state.", "The gap in r²SCAN is typically 20 to 30% too narrow, by our tests."], "caution": "Some of these results are doubtful; see the notes after them.", "structure": {"cell": {"a": 5.146, "b": 9.616, "c": 9.637}, "sites": [["Ge", "4a", 0, 0, 0.25], ["B", "8l", 0.0006, 0.2561, 0], ["S", "8k", 0.25, 0.25, 0.1492], ["S", "8l", 0.2399, 0.8988, 0]], "relaxed_in": "r²SCAN", "starting_structure": "a guess, made by putting other elements into a structure that a learned potential had relaxed, and scaling its cell"}, "values": {"sites": {"Ge": {"Vzz_1e21_V_per_m2": 2.18, "asymmetry": 0.47, "isotope": "73Ge", "quadrupole_coupling_size_MHz": 10.4, "highest_NQR_line_MHz": 1.69}, "B": {"Vzz_1e21_V_per_m2": -0.057, "asymmetry": 0.83, "Vzz_axis": "at 36° to its shortest bond (to S)", "isotope": "11B", "quadrupole_coupling_size_MHz": 0.056, "highest_NQR_line_MHz": 0.031}, "S1": {"Vzz_1e21_V_per_m2": 7.52, "asymmetry": 0.83, "isotope": "33S", "quadrupole_coupling_size_MHz": 12.6, "highest_NQR_line_MHz": 7.0}, "S2": {"Vzz_1e21_V_per_m2": 7.72, "asymmetry": 0.77, "isotope": "33S", "quadrupole_coupling_size_MHz": 13.0, "highest_NQR_line_MHz": 7.1}}}, "ground_state": {"method": "r²SCAN", "program": "dft", "energy_above_hull_meV_per_atom": 125, "magnetic_order": "none"}, "notes_on_the_results": {"notes": ["By Löwdin's projections, B's p orbital along the axis of Vzz holds 0.74 electrons, and the two across it 0.77 each on average. These counts move charge from anions to cations, so they compare only between sites with like neighbours, and to about 0.03 electron. In our tests an imbalance of under 0.2 electron followed the gradient poorly.", "Where the asymmetry is near 1, Vzz's sign and axis say little."]}, "run_times": {"this_property": ["r²SCAN single point with electric field gradients (14 atoms, 180 k-points): 12 s on 4 vCPUs (AMD EPYC).", "r²SCAN single point (14 atoms, 180 k-points): 17 s on 4 vCPUs (AMD EPYC).", "Together these used 1.9 vCPU-minutes."]}}